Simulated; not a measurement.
{"film": "Co", "face": "Co(0001)", "precursor": "CoCp2", "co_reactants": ["CH3CH2OH"], "abbreviations": {"CpH": "cyclopentadiene, C5H6", "Cp": "cyclopentadienyl, C5H5"}, "about": "A calculated cycle of thermal atomic layer deposition (ALD), in growth on one face of the film itself, so it says nothing of nucleation on another material. Its values are calculated, and use a measurement only where they say so. The precursor and the process may never have been tried, and volatility wasn't calculated. * marks an adsorbed species, (g) a gas and (s) a solid. Formulas show which atoms are joined, and no multiple bonds.", "caveat": "In rev-vdW-DF2's tests of this slab with Cl, CO and an adatom, a finer k-mesh than the energies' moved an energy of adsorption by up to 0.02 eV (1.2%), a wider cell (where the site was the same) by 0.01 eV (0.7%), and more held layers by 0.02 eV (0.9%), where the percentages are of those energies' mean size. r²SCAN+rVV10 makes the clean slab a stronger magnet than rev-vdW-DF2 does (1.80 μB an atom against 1.67), and can stand apart on it: counted from CH₄ and H₂, it puts a C atom 0.67 eV higher, against at most 0.13 on the pure metals without spin.", "series": ["Thermal ALD on Co(0001) with CH3CH2OH, in which the metal's precursor changes", "Thermal ALD on Co(0001) from CoCp2, in which the co-reactant changes", "Thermal ALD from CoCp2 and CH3CH2OH, in which the film or its face changes"], "conditions": "CoCp2 at 10 Pa for 2 s, then CH3CH2OH at 100 Pa for 10 s, each followed by 5 s in vacuum.", "method": {"slab": "The slab was cut from the crystal at rev-vdW-DF2's lattice (a = 2.478, c = 4.003 Å), and is 6.0 Å thick, with its lowest 50% of atoms held. It's a magnet in rev-vdW-DF2, with up to 1.7 μB on an atom, and the learned potentials that proposed its structures take no spin.", "dft": "Plane-wave PAW DFT in our DFT code. Each adsorbed fragment and each step was calculated alone on a slab about 11 to 14 Å wide. Learned potentials proposed poses and paths, and rev-vdW-DF2 gave the structures and the adsorbates' harmonic vibrations. r²SCAN+rVV10, optB88-vdW and RPBE are single points on those. optB88-vdW is close kin to rev-vdW-DF2, so their agreement shows little. RPBE has no dispersion, and can leave a molecule unbound on those structures, which acts as a false barrier to its landing, so its kinetics means little for bulky precursors.", "network": "The steps were listed by rule: the loss of each ligand, the scissions of small fragments, chosen transfers of H and of ligands, and the ways to volatile products. A step outside that list may be faster. A metal complex or silane that any of our cycles doses is taken only in the pose in which it lands, even where a step makes it on the face. Some have a form that is lower by 0.2 to about 2 eV, so such a step can be far too slow. A larger ligand breaks down only by the one or two routes that a rough search with the learned potential PET-MAD found easiest, and takes H in one order. That choice matters: for one Ru precursor, adding other cycles' carbon fragments cut the growth 7 to 600 times, and the precursor's own deposition thousands of times.", "rates": "Harmonic transition-state theory, on the adsorbates' own modes less a saddle's lowest, with those under 50 cm⁻¹ raised to that, and ideal gases with their full entropy. There's no tunnelling, and equivalent paths count once. Diffusion and a molecule's landing in its adsorbed state are assumed to have no barrier. An atom joins or leaves a solid, with no barrier, as a bare adatom. On a flat face a lone one usually lies well above the solid, so the last ligand may leave more easily at a real step or island. A metal atom can also do so with one of the face's O, as at a kink, and in a further run with one halogen. Either can give etching, which may or may not be real. Where DFT's layers of a compound film's own elements, or of Al or Zn, gather into islands, atoms also pass straight between those and the solids, which can speed etching as well as growth, though a step's values are a lone adatom's. Other atoms first have to leave theirs.", "simulation": "Our own mean-field rate equations, with 15 sites a nm² and nothing fitted to measurements, ran from the clean face for up to 100 cycles. Residues can go on building up for thousands, so even a growth that isn't marked as still changing may later fall, or stop. By-products never return, one with a metal, Si or B but no C or H leaves no faster than its vapour pressure in that functional allows (where it isn't also a reactant, and the calculated solids and 100 Pa of O2 can make it up; RPBE's is often many powers of ten above the others', and can give false etching), and the face keeps its structure. In a cycle, residues stay on top and block the face, and a solid that their chemical potentials favour is only noted. The precursor was also run by itself, on the steps that all its cycles on this face share, and once more with its metal's carbides, nitrides, oxides and phosphides free to grow and one atomic layer of the film within reach. Any carbon of its own can also become graphite, with no barrier, in a third such run, and in no other. In those three its own O, and its N except on a nitride, are crowded as its other fragments are. No other solid has a surface of its own, so the model can miss the growth of an oxide that ends a real window. The cycles ended sooner only where they repeated exactly, or were very slow to integrate. Any others are marked as still changing if their deposit varied by over 5% plus 0.005 atoms a nm² in the last 30, unless they swing. A swing's mean can depend on the time steps. Bare foreign adatoms that are under 1e-20 a site name no solid, unless the face also holds islands of them, or bare carbon chains.", "crowding": "A fragment's binding weakens as in DFT's layers of it, or of one with the same two or more atoms other than H, and steeply beyond the densest, which a small cell can make too sharp for a large ligand. Any other, and NH3, is raised by the layer's spreading pressure times its van der Waals footprint, and if it's volatile by at most its binding. Any attraction in DFT's layers is left out, unless single atoms gather into islands. A gas with a calculated vapour pressure counts as volatile above 1e-4 Pa, a sharp switch that can itself start or stop the growth. Only this cycle's own layers lend their curves, so another cycle on this face may crowd the same fragment differently. A molecule that may lie on top of the layer takes almost no room, so one that evaporates slowly can pile up past a layer. A metal complex's saddle is raised as its reactants are, and any other by the mean of its two sides. There are no hydrogen bonds between unlike species, so NH3 and H2O are hindered too much. In 5678 of our rev-vdW-DF2 calculations of a fragment or a saddle in a layer of another, made after this rule was chosen, the mean rise was 0.52 eV, and 0.80 eV by this rule, whose mean error was 0.50 eV (77% of the rises' mean size). 40% of those layers were of O, CO, Cl or F, and 75% on pure metals. A full layer can jam, since a step's products need their whole size in it, which can give a false lack of growth. Growth can be very sensitive to those sizes: making one residue 7% smaller cut one cycle's a hundredfold, and giving fragments that differ only in H their own sizes, in place of one, moved some onsets by over 200 K, in several functionals alike. The model also assumes that H crowds only H, that bare metal atoms crowd only each other, that a co-reactant's own O, N, halogen, Si, B, Al or Zn species crowd only each other (but for O beside a halide or oxide precursor), and that all the rest crowd each other. In DFT's layers those groups do crowd each other. The assumption stands in for a real layer's defects and for reactions on top of it, so the groups' amounts can add up to more than a real face holds. One further run has a single group. Where a layer was calculated in two cells, and its lone fragment binds more strongly in the wider one than in the narrower, that gain is left out, as is any smaller repulsion."}, "checks_against_measurements": ["This model missed our pass mark against published processes (70% of each outcome right, and temperatures within 50 K, better than guessing their median and 75% in order). So did an earlier version, whose cases guided its changes. It ran at its own doses, on flat faces, and is fitted to no case, but wasn't built blind to any. Growth counted, self-limited or not, at any temperature that the paper tried, unless one foreign solid stayed favoured. The figures are rev-vdW-DF2's. Its new cases are too few for a pass. Of 6 processes that grew the metal, it grew it in 3, but all of those are just old cases with one more dose. In 6 that grew an oxide or a nitride, it grew no metal, but nothing else either. For 7 precursors, its temperatures of decomposition were a mean 219 K from the published ones (42% of the absolute temperature; +162 K with its sign), or 120 K (23%; +40 K) if their carbon can become graphite, against 85 K for guessing their median. Many of the published ones are only upper bounds, and one is disputed. On the old cases, which are no test of the changes, it grew the metal in 19 of the 24 that did (RPBE in 4, and rev-vdW-DF2 in 2 if every adsorbate crowds every other), and wrongly in 3 of the 11 that didn't. It was off by 78 K (16%; +58 K) in 18 lowest reported temperatures of growth, against 47 K for guessing, and by 267 K (50%; +255 K) in 8 of decomposition, or 126 K (24%; +37 K) with graphite, against 86 K. Temperatures outside 50 to 650 °C count as those ends, and without graphite 9 of the 15 precursors didn't decompose below 650 °C. Most of the processes that grew the metal burn the ligands of Ru, Rh or Ir, and none confirms the model's growth from a chloride, or of a silicide or an aluminide.", "The model also missed our pass mark on published processes for Co, Cu, Ni, Pt, W and four nitrides, with no silicide or aluminide among them. They were listed beforehand, but the model was then changed after runs on closely related cycles, and a few weren't calculated. In rev-vdW-DF2 it grew the metal in 13 of 15 that did (7 if every adsorbate crowds every other, and 4 in RPBE), though two of those were only a Cu precursor's own decomposition. The count stayed at 13 until more of nitrogen's steps were added, which made it 14, but that came after these results had been seen, so the gain is no test. It grew the metal in just 2 of 12 more that had been set aside as poorer tests. It grew a conducting nitride in 2 of 10 that did, and only from 450 °C. Of 28 that gave an oxide, another nitride or nothing, it wrongly grew the conductor in 11 (4 with that crowding), and nothing in 14. With O₂ or O₃ as the only co-reactant, all 12 processes of Co, Cu, Ni and W really gave oxides, but it gave the metal in 7. It was off by a mean 122 K (23% of the absolute temperature; +89 K with its sign) in 11 lowest reported temperatures of growth, most of all on the nitrides, against 79 K for guessing their median. In 11 temperatures of decomposition, many only bounds and none on Cu or Ni, it was off by 264 K (51%; +264 K), or 135 K (26%; +84 K) with graphite, against 66 K. Those figures count as 650 °C the 2 that didn't grow below that, and the 7 that didn't decompose (1 with graphite).", "Against the tabulated enthalpies of 26 whole reactions of 12 precursors (halides, carbonyls and RuO₄), for each molecule of precursor, the mean absolute error was 1.57 eV (47% of the mean size) in rev-vdW-DF2, 1.59 (47%) in r²SCAN+rVV10, 1.94 (57%) in optB88-vdW and 1.76 (52%) in RPBE. Every one was too far uphill in every method, so the methods' spread doesn't show this error. VASP repeated three of them in all but RPBE, and was a further 0.05 to 0.36 eV uphill (2% to 13% of the error). In rev-vdW-DF2, 93 differences between them of over 0.3 eV (5.1 on average) were 15% off, and 95% had the right sign. So rev-vdW-DF2 missed our pass mark (0.5 eV and 15%). For 3 that burn two precursors' ligands, the mean absolute error was 5.53 eV (8.9% of the mean size) in rev-vdW-DF2, 4.46 (7.1%) in r²SCAN+rVV10, 5.67 (9.1%) in optB88-vdW and 4.88 (7.8%) in RPBE. So rev-vdW-DF2 missed our pass mark (the same).", "Against 15 barriers of small molecules on Ru, Rh, Ir and NiAl, derived from measurements (three are those of functionals that match molecular beams, one of them RPBE), the mean absolute error was 0.41 eV (46% of the mean size) in rev-vdW-DF2, 0.50 (55%) in r²SCAN+rVV10, 0.35 (39%) in optB88-vdW and 0.16 (18%) in RPBE. On average rev-vdW-DF2 put the 7 from the gas 0.56 eV (77%) too low, the 5 splittings on the surface 0.29 eV (31%) too low and the 3 recombinations 0.28 eV (22%) too high. In rev-vdW-DF2, 29 differences between them of over 0.2 eV (0.87 on average) were 58% off, and 86% had the right sign. So rev-vdW-DF2 missed our pass mark (0.2 eV and 25%, with differences under 50% off and 85% right in sign). RPBE met it. Trends between faces are barely tested. No measured case had a halogen, a precursor or a large ligand, or was on Mo or a silicide.", "Against 9 binding energies of H, O and small molecules on Ru, Rh and Ir, derived from measurements, the mean absolute error was 0.33 eV (29% of the mean size) in rev-vdW-DF2, 0.49 (43%) in r²SCAN+rVV10, 0.33 (29%) in optB88-vdW and 0.29 (25%) in RPBE. In rev-vdW-DF2, all of them were too strong. RPBE's error is mostly that of NH₃ and two alkanes, which it binds too weakly or not at all. In rev-vdW-DF2, 7 differences between them of over 0.2 eV (0.61 on average) were 25% off, and 100% had the right sign. So rev-vdW-DF2 missed our pass mark (0.2 eV and 25%, with differences under 50% off and 85% right in sign). Trends between faces are barely tested. No measured case had a halogen, a precursor or a large ligand, or was on Mo or a compound."], "this_network": {"fragments": 75, "steps": {"with a saddle": 99, "with no saddle on their lowest proposed path": 2, "with an estimated top": 3}, "layers": 12}, "how_steps_are_given": "Each functional's list is the reaction energy and the barrier (electronic, in eV), and log10 of the rate constant per second at 200, 300 and 400 °C. All are for the bare face, and count from reactants that lie apart, so crowding changes them. A rate is the constant times each reactant's coverage, and a landing's is for one site at its dose's pressure. The bonds and the prefactor are rev-vdW-DF2's, and the prefactor goes with the electronic barrier at 300 °C. The lists of fastest steps rank only scissions, chosen transfers and desorption, and not additions or most other reverse steps, which may be faster.", "cycle": {"simulation": "rev-vdW-DF2's at 400 °C", "outcome": "no growth of Co, with solid C favoured", "route": "A closed route for one unit of film, which doesn't run at any useful rate. It's pieced together from the commonest steps in any of that simulation's cycles, with a preference for taking up a co-reactant and for ordinary by-products.", "net": {"reaction": "CoCp2(g) + CH3CH2OH(g) → Co(s) + 2 CpH(g) + CH3CHO(g)", "electronic energy, and free energy at 200, 300 and 400 °C with each gas at 1 bar, in eV": {"rev-vdW-DF2": [0.51, -0.39, -0.55, -0.7], "r²SCAN+rVV10": [0.76, -0.14, -0.3, -0.46], "optB88-vdW": [0.44, -0.45, -0.62, -0.77], "RPBE": [0.22, -0.68, -0.84, -1.0]}, "agreement": "The functionals agree on the sign at 300 °C, where they differ by up to 0.54 eV, or 94% of its mean size.", "by_other_methods": {"about": "Enthalpy at 298 K, partly from measurement. The gases and the solid's free atoms are in each method, in Gaussians, with rev-vdW-DF2's vibrations. The atoms condense by their elements' measured enthalpies of sublimation (CRC Handbook, 2000), and a compound forms from its elements in rev-vdW-DF2. It has no spin–orbit coupling, whose lowering of a heavy atom would put deposition further downhill. No rate or simulation uses it. Against the tabulated enthalpies of 12 reductions of gaseous halides and oxides by H₂, the mean absolute error was 0.46 eV (20% of the mean size) in ωB97M-V, 0.55 (23%) in ωB97M(2) and 0.35 (15%) in CCSD(T). So ωB97M-V missed our pass mark (0.5 eV and 15%). On the 26 reactions by which the slabs' methods were checked, the mean absolute error was 0.72 eV (21% of the mean size) in ωB97M-V, 0.85 (25%) in ωB97M(2) and 0.32 (9.4%) in CCSD(T). On the 3 that burn ligands, the mean absolute error was 1.68 eV (2.7% of the mean size) in ωB97M-V, 1.68 (2.7%) in ωB97M(2) and 0.32 (2.1%) in CCSD(T) (on the 1 that gave a value). No scored case had Rh or Ir. The double hybrid ωB97M(2) can break down on Ni and Co complexes: it gives 4.0 eV for Ni(CO)4 → Ni + 4 CO, over twice CCSD(T)'s 1.9. No scored case had Co.", "enthalpy_at_25_°C_eV": {"ωB97M-V": -0.04, "ωB97M(2)": 1.69}}}, "doses": [{"dose": "CoCp2", "sum": "CoCp2(g) + 2 CCHCC* → Co(s) + 2 CpH(g) + 8 C*", "steps": [{"step": "CoCp2(g) → CoCp2*", "rev-vdW-DF2": [-1.39, 0.0, 3.8, 3.7, 3.7], "r²SCAN+rVV10": [-1.31, 0.0, 3.8, 3.7, 3.7], "optB88-vdW": [-1.42, 0.0, 3.8, 3.7, 3.7], "RPBE": [-0.11, 0.0, -0.6, -0.5, -0.4]}, {"step": "CoCp2* → Co(cyclo[CCHCHCHCH])(Cp)* + H*", "rev-vdW-DF2": [-1.62, 0.27, 11.1, 11.3, 11.5], "r²SCAN+rVV10": [-1.8, 0.34, 10.3, 10.6, 10.9], "optB88-vdW": [-1.44, 0.4, 9.7, 10.2, 10.5], "RPBE": [-0.49, 0.69, 6.6, 7.6, 8.3], "bonds_at_the_saddle": "C–H 1.52 Å", "log10_prefactor": 13.7}, {"step": "Co(cyclo[CCHCHCHCH])(Cp)* → Co(Cp)* + cyclo[CCHCHCHCH]*", "rev-vdW-DF2": [0.67, 0.8, 4.9, 6.3, 7.4], "r²SCAN+rVV10": [0.78, 0.78, 5.6, 7.0, 7.9], "optB88-vdW": [0.64, 0.76, 5.3, 6.7, 7.6], "RPBE": [0.47, 0.68, 6.1, 7.4, 8.3], "bonds_at_the_saddle": "Co–C 2.89 Å", "log10_prefactor": 13.3}, {"step": "Co(Cp)* → Co* + (Cp)*", "rev-vdW-DF2": [0.11, 0.52, 7.3, 8.1, 8.6], "r²SCAN+rVV10": [0.1, 0.55, 7.0, 7.9, 8.5], "optB88-vdW": [0.24, 0.66, 5.8, 6.9, 7.6], "RPBE": [0.72, 1.23, -0.3, 1.8, 3.3], "bonds_at_the_saddle": "Co–C 2.63 Å", "log10_prefactor": 12.6}, {"step": "CCHCC* → CHC* + C2*", "times": "2", "rev-vdW-DF2": [0.23, 1.18, 1.1, 3.3, 4.8], "r²SCAN+rVV10": [0.07, 1.17, 1.2, 3.4, 4.9], "optB88-vdW": [0.24, 1.2, 0.9, 3.1, 4.6], "RPBE": [0.28, 1.25, 0.4, 2.7, 4.3], "bonds_at_the_saddle": "C–C 1.99 Å", "log10_prefactor": 13.7}, {"step": "CHC* → C2* + H*", "times": "2", "rev-vdW-DF2": [0.48, 1.22, 1.7, 3.8, 5.3], "r²SCAN+rVV10": [0.34, 1.28, 1.1, 3.3, 4.9], "optB88-vdW": [0.49, 1.25, 1.4, 3.5, 5.1], "RPBE": [0.53, 1.31, 0.8, 3.1, 4.7], "bonds_at_the_saddle": "C–H 1.69 Å", "log10_prefactor": 14.6}, {"step": "cyclo[CCHCHCHCH]* + H* → (Cp)*", "rev-vdW-DF2": [-0.62, 0.5, 8.3, 9.3, 9.9], "r²SCAN+rVV10": [-0.69, 0.68, 6.4, 7.7, 8.6], "optB88-vdW": [-0.66, 0.51, 8.2, 9.2, 9.9], "RPBE": [-0.69, 0.52, 8.1, 9.1, 9.7], "bonds_at_the_saddle": "C–H 1.81 Å", "log10_prefactor": 13.7}, {"step": "(Cp)* + H* → CpH*", "times": "2", "rev-vdW-DF2": [0.6, 0.84, 3.9, 5.5, 6.6], "r²SCAN+rVV10": [0.61, 0.91, 3.1, 4.8, 6.0], "optB88-vdW": [0.55, 0.88, 3.5, 5.1, 6.3], "RPBE": [0.48, 0.85, 3.7, 5.3, 6.5], "bonds_at_the_saddle": "C–H 1.42 Å", "log10_prefactor": 12.8}, {"step": "CpH* → CpH(g)", "times": "2", "rev-vdW-DF2": [1.7, 1.7, -0.3, 2.8, 4.9], "r²SCAN+rVV10": [1.83, 1.83, -1.7, 1.6, 3.9], "optB88-vdW": [1.56, 1.56, 1.2, 4.0, 6.0], "RPBE": [0.16, 0.16, 13.0, 13.1, 13.1], "log10_prefactor": 17.7}, {"step": "C2* → 2 C*", "times": "4", "rev-vdW-DF2": [0.29, 1.45, -2.0, 0.7, 2.5], "r²SCAN+rVV10": [1.29, 2.15, -9.4, -5.5, -2.7], "optB88-vdW": [0.31, 1.49, -2.4, 0.3, 2.2], "RPBE": [0.58, 1.64, -4.0, -1.0, 1.1], "bonds_at_the_saddle": "C–C 1.90 Å", "log10_prefactor": 13.4}, {"step": "Co* → Co(s)", "reaction_energy_eV": {"rev-vdW-DF2": -1.03, "r²SCAN+rVV10": -0.95, "optB88-vdW": -0.98, "RPBE": -0.94}}]}, {"dose": "CH3CH2OH", "sum": "CH3CH2OH(g) + 8 C* → CH3CHO(g) + 2 CCHCC*", "steps": [{"step": "CH3CH2OH(g) → CH3CH2OH*", "rev-vdW-DF2": [-0.64, 0.0, 5.1, 5.0, 5.0], "r²SCAN+rVV10": [-0.78, 0.0, 5.1, 5.0, 5.0], "optB88-vdW": [-0.7, 0.0, 5.1, 5.0, 5.0], "RPBE": [0.07, 0.07, 0.5, 0.9, 1.2]}, {"step": "CH3CH2OH* → CH3CH2O* + H*", "rev-vdW-DF2": [-0.85, 0.73, 6.7, 7.8, 8.6], "r²SCAN+rVV10": [-1.09, 0.58, 8.4, 9.2, 9.7], "optB88-vdW": [-0.82, 0.79, 6.2, 7.3, 8.1], "RPBE": [-0.57, 0.88, 5.1, 6.5, 7.4], "bonds_at_the_saddle": "O–H 1.24 Å", "log10_prefactor": 14.2}, {"step": "CH3CH2O* → CH3CHO* + H*", "rev-vdW-DF2": [0.31, 0.85, 5.4, 6.7, 7.6], "r²SCAN+rVV10": [0.35, 0.84, 5.4, 6.8, 7.7], "optB88-vdW": [0.4, 0.95, 4.3, 5.8, 6.9], "RPBE": [0.53, 1.04, 3.4, 5.0, 6.2], "bonds_at_the_saddle": "C–H 1.55 Å", "log10_prefactor": 14.2}, {"step": "CH3CHO* → CH3CHO(g)", "rev-vdW-DF2": [0.97, 0.97, 8.0, 9.7, 10.8], "r²SCAN+rVV10": [1.27, 1.27, 4.8, 7.0, 8.5], "optB88-vdW": [0.97, 0.97, 8.0, 9.6, 10.8], "RPBE": [-0.06, 0.0, 13.0, 13.1, 13.1], "log10_prefactor": 18.2}, {"step": "2 C* → C2*", "times": "4", "rev-vdW-DF2": [-0.29, 1.16, 1.1, 3.2, 4.8], "r²SCAN+rVV10": [-1.29, 0.87, 4.3, 5.9, 7.0], "optB88-vdW": [-0.31, 1.18, 0.9, 3.1, 4.6], "RPBE": [-0.58, 1.06, 2.2, 4.2, 5.5], "bonds_at_the_saddle": "C–C 1.90 Å", "log10_prefactor": 13.5}, {"step": "C2* + H* → CHC*", "times": "2", "rev-vdW-DF2": [-0.48, 0.74, 5.9, 7.3, 8.3], "r²SCAN+rVV10": [-0.34, 0.94, 3.8, 5.6, 6.8], "optB88-vdW": [-0.49, 0.76, 5.7, 7.1, 8.1], "RPBE": [-0.53, 0.78, 5.5, 7.0, 8.0], "bonds_at_the_saddle": "C–H 1.69 Å", "log10_prefactor": 13.9}, {"step": "CHC* + C2* → CCHCC*", "times": "2", "rev-vdW-DF2": [-0.23, 0.95, 2.9, 4.7, 5.9], "r²SCAN+rVV10": [-0.07, 1.1, 1.3, 3.3, 4.8], "optB88-vdW": [-0.24, 0.97, 2.7, 4.5, 5.8], "RPBE": [-0.28, 0.98, 2.6, 4.4, 5.7], "bonds_at_the_saddle": "C–C 1.99 Å", "log10_prefactor": 13.0}]}]}, "competing_reactions": {"fastest_steps_of_each_reactant_and_ligand": {"CoCp2*": [{"step": "CoCp2* → Co(cyclo[CCHCHCHCH])(Cp)* + H*", "values": "as above"}, {"step": "CoCp2* → CoCp2(g)", "rev-vdW-DF2": [1.39, 1.39, 3.7, 6.0, 7.7], "r²SCAN+rVV10": [1.31, 1.31, 4.5, 6.7, 8.3], "optB88-vdW": [1.42, 1.42, 3.4, 5.8, 7.4], "RPBE": [0.11, 0.11, 13.0, 13.1, 13.1], "log10_prefactor": 18.3}, {"step": "CoCp2* → Co(Cp)* + (Cp)*", "rev-vdW-DF2": [-1.57, 1.0, 3.2, 4.7, 5.8], "r²SCAN+rVV10": [-1.7, 0.91, 4.0, 5.4, 6.5], "optB88-vdW": [-1.46, 1.12, 1.8, 3.6, 4.9], "RPBE": [-0.71, 1.58, -3.0, -0.4, 1.5], "bonds_at_the_saddle": "Co–C 2.00 Å", "log10_prefactor": 13.5}], "CH3CH2OH*": [{"step": "CH3CH2OH* → CH3CH2OH(g)", "rev-vdW-DF2": [0.64, 0.64, 10.0, 11.0, 11.7], "r²SCAN+rVV10": [0.78, 0.78, 8.5, 9.8, 10.6], "optB88-vdW": [0.7, 0.7, 9.4, 10.5, 11.2], "RPBE": [-0.07, 0.0, 13.0, 13.1, 13.1], "log10_prefactor": 16.7}, {"step": "CH3CH2OH* → CH3CH2O* + H*", "values": "as above"}, {"step": "CH3CH2OH* → CH3CHOH* + H*", "rev-vdW-DF2": [0.1, 0.83, 4.8, 6.1, 7.0], "r²SCAN+rVV10": [0.05, 0.9, 4.0, 5.4, 6.4], "optB88-vdW": [0.23, 0.94, 3.7, 5.1, 6.2], "RPBE": [0.51, 1.11, 1.9, 3.6, 4.9], "bonds_at_the_saddle": "C–H 1.55 Å", "log10_prefactor": 13.4}], "(Cp)*": [{"step": "(Cp)* → CHCHCHCHCH*", "rev-vdW-DF2": [0.26, 0.79, 4.8, 6.2, 7.1], "r²SCAN+rVV10": [0.16, 0.94, 3.3, 4.9, 6.0], "optB88-vdW": [0.36, 0.86, 4.1, 5.6, 6.6], "RPBE": [0.47, 0.93, 3.3, 4.9, 6.1], "bonds_at_the_saddle": "C–C 2.02 Å", "log10_prefactor": 13.1}, {"step": "(Cp)* → cyclo[CCHCHCHCH]* + H*", "rev-vdW-DF2": [0.62, 1.12, 3.0, 4.9, 6.2], "r²SCAN+rVV10": [0.69, 1.36, 0.4, 2.7, 4.4], "optB88-vdW": [0.66, 1.16, 2.5, 4.5, 5.8], "RPBE": [0.69, 1.21, 2.0, 4.0, 5.5], "bonds_at_the_saddle": "C–H 1.81 Å", "log10_prefactor": 14.7}]}, "the_precursor_alone": {"about": "One dose and purge of the precursor on the clean face at 400 °C, in rev-vdW-DF2's simulation.", "gases_given_off_less_taken_up_per_nm2": {"H2(g)": 6.7, "CoCp2(g)": -1.6, "C2H2(g)": 0.017}, "left_on_each_nm2": {"C*": 4.5, "CCHCC*": 3.0}, "one_of_its_routes": "CoCp2(g) → Co(s) + 2 CCHCC* + 4 H2(g) + 2 C*", "steps": [{"step": "CoCp2(g) → CoCp2*", "values": "as above"}, {"step": "CoCp2* → Co(cyclo[CCHCHCHCH])(Cp)* + H*", "values": "as above"}, {"step": "Co(cyclo[CCHCHCHCH])(Cp)* → Co(Cp)* + cyclo[CCHCHCHCH]*", "values": "as above"}, {"step": "Co(Cp)* → Co* + (Cp)*", "values": "as above"}, {"step": "(Cp)* → CHCHCHCHCH*", "values": "as above"}, {"step": "cyclo[CCHCHCHCH]* → CHCHCHCHC*", "rev-vdW-DF2": [-0.53, 0.38, 8.8, 9.4, 9.9], "r²SCAN+rVV10": [-0.41, 0.42, 8.3, 9.0, 9.5], "optB88-vdW": [-0.5, 0.46, 7.9, 8.7, 9.3], "RPBE": [-0.4, 0.49, 7.5, 8.4, 9.0], "bonds_at_the_saddle": "C–C 1.86 Å", "log10_prefactor": 12.7}, {"step": "CHCHCHCHCH* → CHCHCHCHC* + H*", "rev-vdW-DF2": [-0.18, 0.32, 10.5, 11.0, 11.4], "r²SCAN+rVV10": [0.11, 0.69, 6.6, 7.8, 8.6], "optB88-vdW": [-0.21, 0.32, 10.5, 11.0, 11.4], "RPBE": [-0.18, 0.37, 10.0, 10.6, 11.0], "bonds_at_the_saddle": "C–H 1.63 Å", "log10_prefactor": 13.9}, {"step": "CHCHCHCHC* → CCHCHCHC* + H*", "times": "2", "rev-vdW-DF2": [-0.33, 0.26, 11.5, 11.9, 12.1], "r²SCAN+rVV10": [-0.3, 0.42, 9.8, 10.4, 10.9], "optB88-vdW": [-0.4, 0.25, 11.6, 11.9, 12.2], "RPBE": [-0.6, 0.25, 11.6, 11.9, 12.1], "bonds_at_the_saddle": "C–H 1.60 Å", "log10_prefactor": 14.1}, {"step": "CCHCHCHC* → CCHCCHC* + H*", "times": "2", "rev-vdW-DF2": [0.49, 0.98, 3.8, 5.4, 6.5], "r²SCAN+rVV10": [0.73, 1.3, 0.4, 2.6, 4.1], "optB88-vdW": [0.69, 1.2, 1.5, 3.5, 4.8], "RPBE": [1.01, 1.53, -2.0, 0.6, 2.4], "bonds_at_the_saddle": "C–H 1.63 Å", "log10_prefactor": 14.0}, {"step": "CCHCCHC* → CCHC* + CHC*", "times": "2", "rev-vdW-DF2": [0.32, 1.21, 1.0, 3.2, 4.7], "r²SCAN+rVV10": [0.24, 1.17, 1.5, 3.6, 5.1], "optB88-vdW": [0.35, 1.25, 0.6, 2.9, 4.5], "RPBE": [0.33, 1.27, 0.4, 2.7, 4.3], "bonds_at_the_saddle": "C–C 2.08 Å", "log10_prefactor": 13.8}, {"step": "CCHC* → CHC* + C*", "times": "2", "rev-vdW-DF2": [0.11, 1.08, 2.3, 4.3, 5.6], "r²SCAN+rVV10": [0.18, 1.13, 1.8, 3.8, 5.3], "optB88-vdW": [0.13, 1.1, 2.1, 4.1, 5.5], "RPBE": [0.26, 1.2, 1.0, 3.2, 4.7], "bonds_at_the_saddle": "C–C 2.02 Å", "log10_prefactor": 13.7}, {"step": "CHC* → C2* + H*", "times": "2", "values": "as above"}, {"step": "CHC* + C2* → CCHCC*", "times": "2", "values": "as above"}, {"step": "2 H* → H2*, with no saddle by assumption", "times": "4", "note": "Many starts of H2* fell apart as they relaxed on the learned potential PET-MAD, so the simulation lets it split and rejoin with no saddle, beside any path that has one. DFT didn't test that.", "reaction_energy_eV": {"rev-vdW-DF2": 0.81, "r²SCAN+rVV10": 0.94, "optB88-vdW": 0.78, "RPBE": 0.78}}, {"step": "H2* → H2(g)", "times": "4", "rev-vdW-DF2": [0.29, 0.29, 11.6, 12.0, 12.3], "r²SCAN+rVV10": [0.34, 0.34, 11.0, 11.6, 11.9], "optB88-vdW": [0.22, 0.22, 12.4, 12.7, 12.9], "RPBE": [0.02, 0.02, 13.0, 13.1, 13.1], "log10_prefactor": 14.6}, {"step": "Co* → Co(s)", "values": "as above"}]}, "by_thermodynamics": {"about": "Each reactant's most favourable overall reaction by itself or with the film, whatever its rate, among the calculated solids and this network's gases, by rev-vdW-DF2's free energy at 300 °C.", "CoCp2": {"reaction": "CoCp2(g) → Co(s) + 15/2 C(s) + 5/2 CH4(g)", "electronic energy, and free energy at 200, 300 and 400 °C with each gas at 1 bar, in eV": {"rev-vdW-DF2": [-4.98, -5.65, -5.78, -5.89], "r²SCAN+rVV10": [-5.1, -5.76, -5.89, -6.0], "optB88-vdW": [-5.12, -5.78, -5.91, -6.03], "RPBE": [-3.95, -4.61, -4.74, -4.86]}, "agreement": "The functionals agree on the sign at 300 °C, where they differ by up to 1.17 eV, or 21% of its mean size."}, "CH3CH2OH": {"reaction": "CH3CH2OH(g) → 1/2 CO2(g) + 3/2 CH4(g)", "electronic energy, and free energy at 200, 300 and 400 °C with each gas at 1 bar, in eV": {"rev-vdW-DF2": [-0.68, -1.36, -1.48, -1.6], "r²SCAN+rVV10": [-0.68, -1.36, -1.48, -1.6], "optB88-vdW": [-0.71, -1.4, -1.52, -1.63], "RPBE": [-0.92, -1.61, -1.72, -1.84]}, "agreement": "The functionals agree on the sign at 300 °C, where they differ by up to 0.24 eV, or 15% of its mean size."}}, "decomposition_in_the_gas": {"method": "Single points in Gaussian bases in our DFT code, on PBE0-D3(BJ) structures, for the single steps that a search with the learned potential OrbMol-v2 found likeliest. Saddles have transition-state theory's rates, and bonds that break without one a ceiling, from rejoining at every collision. The rates are for 10 Pa of the vapour in 100 Pa of N2, and are forward ones alone, so less is lost where the products rejoin. Surfaces, chains and routes of several steps aren't counted, and can be far faster. Against 5 measured rates of silanes' and aluminium alkyls' eliminations at high pressure, the rates were off by a mean factor of 18.1 in ωB97M-V, 19.8 in PBE0-D3(BJ) and 86.0 in r²SCAN-D4. As free-energy barriers, in ωB97M-V, 8 differences between them of over 0.2 eV (0.68 on average) were 29% off, and 100% had the right sign. So ωB97M-V missed our pass mark (tenfold, with differences under 50% off and 85% right in sign). No transition metal's rate was checked, nor the slowing at low pressure. These rates aren't in the simulation.", "CoCp2": {"fastest_at_400_°C": "CoCp2 → CoCp + Cp", "doubts": ["Some of these results are doubtful; see the notes after them."], "log10 of a ceiling on the calculated channels' forward rate per second at 200, 300 and 400 °C": {"ωB97M-V": [-18.3, -11.6, -6.9], "PBE0-D3(BJ)": [-18.1, -11.4, -6.7], "r²SCAN-D4": [-22.8, -15.3, -10.0], "ωB97M(2)": [-30.3, -21.5, -15.3], "CCSD(T)": [-26.1, -18.1, -12.4]}, "notes_on_the_results": {"doubts": ["ωB97M-V's energy of CoCp2 → CoCp + Cp is 71 kJ/mol below CCSD(T)'s 435 (both electronic), so the main value is unsure.", "The energy of CoCp2 → CoCp + Cp by ωB97M(2) lies 68 kJ/mol outside the other functionals' 361 to 404 (all electronic). Either side may be wrong."]}}, "CH3CH2OH": {"fastest_at_400_°C": "CH3CH2OH → C2H4 + H2O", "log10 of the calculated channels' forward rate per second at 200, 300 and 400 °C": {"ωB97M-V": [-16.4, -11.2, -7.5], "PBE0-D3(BJ)": [-16.1, -10.9, -7.2], "r²SCAN-D4": [-14.7, -9.7, -6.2], "ωB97M(2)": [-16.9, -11.6, -7.8], "CCSD(T)": [-17.1, -11.8, -7.9]}}}}, "simulated_growth": {"about": "Simulated every 25 °C. Growth is the metal's atoms a nm² in the last cycle, and counts from 0.15. It's unlimited, as in chemical vapour deposition, if it's over 30 or if a dose of the precursor by itself still deposits over a quarter as much after 200 to 1,900 s of it, on the shared steps, which lack any traps or routes that this cycle's add. That deposit may then still be changing, by tenfold or more. What one reactant deposits otherwise is named at about that share, and etching is a net loss of the metal. Such rates assume an endless supply of gas. Self-limited growth needn't be saturated, since the cycle may clear the residues that stop a reactant by itself. A window is where growth is self-limited, the metal's share of the deposit is within 9 at.% of the film's, the precursor doesn't go on depositing with its residues, and no foreign solid is named. One is named only if it's favoured at the end of every dose (in unlimited growth, of the precursor's), among the elements and the incomplete set of compounds, nearly all binary, that were calculated. The face also has to hold over one atom a nm² of each of its foreign elements, even if only in whole ligands, so a solid may be favoured within a window too. Of several, the one that gains most for each of its atoms is named, though another may be more stable. All four functionals put every checked deposition from a halide, a carbonyl or RuO4 too far uphill, by about half of its enthalpy's mean size, so a lack of growth, or etching, may be false even where they agree.", "doubt": "With no Hubbard U, rev-vdW-DF2 forms CoO from its elements with a static energy of -1.58 eV, 32% less in size than r²SCAN+rVV10's -2.33, so it may miss an oxide. The precursor's carbon has no sink in the model's main runs, so any that stays shuts the face, and limits the growth by assumption. A lack of deposition by the precursor alone, or a window's upper end, is therefore no sign that it's stable. In the other limit, if its carbon can also become graphite with no barrier, which may be too easy, the precursor alone first goes on depositing at 200 °C in rev-vdW-DF2. Only bare C atoms and chains become graphite, so any other fragments can jam the face, and delay that by over 100 K. Near or below the simulated amounts of C*, DFT's layers rebuild the face or react, so their saturation is unsure, and a real face may go on reacting.", "rev-vdW-DF2": {"outcomes": {"50 to 650 °C": "no growth of Co, with solid C favoured"}, "°C": [100, 150, 200, 250, 300, 350, 400], "Co in a cycle": [0, 0, 0, 0, 0, 0, 0], "Co from the precursor alone, with no sink for its carbon": [0.0098, 0, 0, 0, 0, 0, 0], "Co from the precursor alone, if its residues can form solids, and its carbon graphite, with no barrier": [0.0098, 0, 0.82, 2.5, 12, 330, 4500], "C left in broken ligands by its first dose": [10, 15, 16, 16, 16, 16, 16], "at_400_°C_where_the_cycles_give_no_growth": {"left_on_each_nm2": {"C*": 6.6, "CCHCC*": 2.3}}}, "r²SCAN+rVV10": {"outcomes": {"50 to 625 °C": "no growth of Co, with solid C favoured", "650 °C": "self-limited growth, with solid C favoured"}, "°C": [100, 150, 200, 250, 300, 350, 400], "Co in a cycle": [0, 0, 0, 0, 0, 0, 0], "Co from the precursor alone, with no sink for its carbon": [0, 0.0078, 0, 0, 0, 0, 0], "Co from the precursor alone, if its residues can form solids, and its carbon graphite, with no barrier": [0, 0.0078, 0, 0.51, 3.3, 38, 400], "C left in broken ligands by its first dose": [9.5, 11, 16, 16, 16, 17, 17], "at_400_°C_where_the_cycles_give_no_growth": {"left_on_each_nm2": {"CCHCC*": 4.3, "C*": 0.086}, "most_limiting_step": "C2H2* → C2H2(g), in the dose and purge of CH3CH2OH. Its barrier on the bare face is 3.12 eV. Made ten times faster both ways, it raises the growth a few cycles later from 0.00021 to 0.0016, the most of 21 tried that pile up no residue. Over the last 20 of 200 more cycles the mean growth is 0.0016 with that haste, and 0.00021 without."}}, "optB88-vdW": {"outcomes": {"50 to 650 °C": "no growth of Co, with solid C favoured"}, "°C": [100, 150, 200, 250, 300, 350, 400], "Co in a cycle": [0, 0, 0, 0, 0, 0, 0], "Co from the precursor alone, with no sink for its carbon": [0, 0, 0, 0, 0, 0, 0], "Co from the precursor alone, if its residues can form solids, and its carbon graphite, with no barrier": [0, 0, 0, 1.4, 4.7, 63, 670], "C left in broken ligands by its first dose": [11, 16, 16, 16, 16, 16, 16], "at_400_°C_where_the_cycles_give_no_growth": {"left_on_each_nm2": {"C*": 4.9, "CCHCC*": 2.9}}}, "RPBE": {"outcomes": {"50 to 550 °C": "no growth of Co", "575 to 650 °C": "no growth of Co, with solid C favoured"}, "°C": [100, 150, 200, 250, 300, 350, 400], "Co in a cycle": [0, 0, 0, 0, 0, 0, 0], "Co from the precursor alone, with no sink for its carbon": [0, 0, 0, 0, 0, 0, 0], "Co from the precursor alone, if its residues can form solids, and its carbon graphite, with no barrier": [0, 0, 0, 0, 0, 0, 0], "C left in broken ligands by its first dose": [0, 0, 0, 0, 0, 0, 0], "at_400_°C_where_the_cycles_give_no_growth": {"left_on_each_nm2": {"C*": 0.13}, "most_limiting_step": "CoCp2* → Co(cyclo[CCHCHCHCH])(Cp)* + H*, in the dose and purge of CoCp2. Its barrier on the bare face is 0.69 eV. Made ten times faster both ways, it raises the growth a few cycles later from 0.00016 to 0.0016, the most of 21 tried that pile up no residue. Over the last 20 of 200 more cycles the mean growth is 0.00077 with that haste, and 0.00015 without."}}, "rev-vdW-DF2, if every adsorbate crowds every other": {"50 to 650 °C": "no growth of Co, with solid C favoured"}}, "one_simulated_cycle": {"about": "Cycle 100 of rev-vdW-DF2's simulation at 400 °C, on each nm². Only the largest amounts are given.", "doses": [{"dose": "CoCp2", "gases_given_off_less_taken_up": {}, "left_after_its_purge": {"C*": 6.6, "CCHCC*": 2.3}}, {"dose": "CH3CH2OH", "gases_given_off_less_taken_up": {}, "left_after_its_purge": {"C*": 6.6, "CCHCC*": 2.3}}]}, "simulated_window_up_to_400_°C": {"rev-vdW-DF2": "none", "r²SCAN+rVV10": "none", "optB88-vdW": "none", "RPBE": "none", "agreement": "No functional has one.", "rev-vdW-DF2, if every adsorbate crowds every other": "none"}}